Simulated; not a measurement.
{"formula": "CaAg2O4", "space_group": "I4_1/a", "property": "point defect", "of": {"defect": "Nd on Ca's site"}, "method": {"name": "HSE06 supercell at one k-point, with the atoms held where r²SCAN left them after a search in PBEsol, and corrected for its size, with the 4f electrons of Nd held in the core, as many as Nd³⁺ has", "program": "VASP 6.6.1, with our DFT code for the band gap and the permittivities, and pydefect 0.10.1 for the correction", "known_error": "This sort of defect wasn't checked systematically, but donors' levels deeper than 0.1 eV were 0.3 eV from measured ones on average, and anion vacancies' 0.5 eV; any level at which the 4f shell of Nd gains or loses an electron is missing, and so is any charge that needs one."}, "notes": ["Charges from +1 to −1 were calculated, in a supercell of 70 atoms whose images lie 10.1 Å apart. There, at one mean-value k-point, away from Γ, VASP relaxed ten defect structures with PBEsol, and then, with r²SCAN, the best at each charge that the defect held. A relaxation stops, often at its first step in the second functional, once it is predicted to gain under 4 meV more in the first or 8 meV in the second, and that gain is counted. One that runs out of steps may have up to 50 meV left. The size correction (after Kumagai and Oba) uses a static permittivity of 10.5 to 13.5 by axis.", "Only the nearest neighbours are listed, so longer bonds may be left out.", "The remaining notes are on the crystal's structure and ground state.", "In our tests on oxides and fluorides of Cu or Ag that is beyond divalent, the gap in r²SCAN was typically 45 to 65% narrower than HSE06's, which may itself be too wide."], "caution": "Some of these results are doubtful; see the notes after them.", "values": {"host_band_gap_eV": 2.48, "stable_charges": [1, 0], "further_charges_may_be_stable": true, "transition_levels": [{"charges": "+1/0", "above_valence_band_eV": null, "below_conduction_band_eV": null}]}, "structure": {"origin_choice": 2, "cell": {"a": 5.939, "c": 10.056}, "sites": [["Ag", "8c", 0, 0, 0], ["Ca", "4b", 0, 0.25, 0.625], ["O", "16f", 0.1488, 0.0456, 0.8233]], "relaxed_in": "r²SCAN", "starting_structure": "a calculated one from the Materials Project"}, "ground_state": {"method": "r²SCAN", "program": "our DFT code", "energy_above_hull_meV_per_atom": 0, "magnetic_order": "none"}, "notes_on_the_results": {"notes": ["VASP then ran HSE06 on two of the defect's structures and on the perfect cell, with the atoms held. Those are the states that were stable in r²SCAN or might become so, and the hybrid hasn't tested any other charge. The valence-band top is the perfect cell's highest level, moved by r²SCAN's step from its k-point to the true top, and the gap of 2.5 eV is HSE06's by our DFT code.", "A carrier is widely spread in the hybrid. In so small a cell its exchange with itself and the size correction then make its level too deep, so that isn't settled.", "As the Fermi level rises through the gap, the defect's charge goes from +1 to 0. (+1/0) isn't settled, and came out 2.34 eV above the valence-band top and 0.15 eV below the conduction-band bottom. No negative state was found to be stable in the gap (but no starting structure put a second electron into the first one's distortion).", "Counting from the valence-band top, the study from r²SCAN's energies, in the same gap, has (+1/0) at 2.25 eV. That study's energy at a charge of 0 isn't plain r²SCAN's, whose self-interaction tends to spread a carrier. The trapped electron's energy is taken from its orbital, as calculated in the same structure without that carrier. Not all of that study's levels are settled.", "At a charge of +1, it has 8 O at 2.48 Å, where Ca had 8 O at 2.47 to 2.50 Å. At a charge of 0, with one unpaired electron and 41% of the atoms' spin on one Ag, it has 8 O at 2.42 to 2.49 Å, where Ca had 8 O at 2.47 to 2.50 Å.", "At a charge of 0 a carrier has a wide orbital, which in so small a cell gains up to 0.15 eV too much by exchange with itself, so it may be bound that much less.", "The 4f electrons of Nd are held in the core, so any band edge, level or trapping that they would bring is left out. At a charge of −1 the extra electrons spread widely from each of the search's usual starting structures that settled in PBEsol, whose conduction band lies too low. So four distorted starting structures were relaxed again at a k-point where that band lies 0.23 eV higher. None gave a settled structure with those electrons localised in the gap. A DX centre isn't ruled out.", "HSE06 often makes so wide a gap too narrow, by a few tenths of an eV or, in the widest, by over 2 eV, so levels may lie further from one edge or both than is given, and one just inside the true gap may be missed.", "The remaining notes are on the crystal's structure and ground state.", "Learned potentials relaxed some other structures of this formula and put them higher, and DFT didn't calculate them, so one may still be lower."]}, "run_times": {"this_property": ["Our DFT code, r²SCAN single point (14 atoms, 4×4×4 k-mesh): 6 s on 4 vCPUs (Intel Xeon Platinum 8488C).", "Our DFT code, HSE06 single point with band energies (14 atoms, 5×5×5 k-mesh, bands at 2 k-points): 89 s on 16 vCPUs (Intel Xeon).", "Our DFT code, r²SCAN single point with band energies (14 atoms, 5×5×5 k-mesh, bands at 4 k-points): 15 s on 4 vCPUs (Intel Xeon).", "Our DFT code, r²SCAN DFPT Γ-point phonons, permittivity and Born charges with their ground state (14 atoms, 128 k-points, further k-points of its own for the field's response): 41 s on 16 vCPUs (AMD EPYC).", "pydefect, finite-size charge corrections, 14 runs: 2 to 4 s each on 4 vCPUs (AMD EPYC), summing to 40 s.", "Its runs, timed or not, include those on the perfect crystal, and the semilocal search for the defect's structures."]}}